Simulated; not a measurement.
{"fragment": "CH3CHCH", "formula": "C3H5", "face": "PtSi(011)", "about": "Part of a network of reactions for the thermal atomic layer deposition of PtSi on itself. The slab was cut from the crystal at rev-vdW-DF2's lattice (a = 5.657, b = 3.626, c = 5.967 Å), and is 8.2 Å thick, with its lowest 50% of atoms held and Si outermost. In rev-vdW-DF2 it had the lowest surface energy of 37 endings of 9 low-index faces that aren't polar, each in its smallest cell, at chemical potentials midway between those of the film's equilibria with its two neighbouring solids. In rev-vdW-DF2's tests of this slab with Cl, CO and an adatom, a finer k-mesh than the energies' moved an energy of adsorption by up to 0.02 eV (1.4%), and more held layers by 0.11 eV (9.7%), where the percentages are of those energies' mean size.", "method": "Plane-wave PAW DFT. rev-vdW-DF2 made the structures and vibrations, from starts that learned potentials proposed, and r²SCAN+rVV10, optB88-vdW and RPBE are single points on those structures. optB88-vdW is close kin to rev-vdW-DF2, so their agreement shows little, and RPBE has no dispersion, so it binds large fragments too weakly. A star marks what is adsorbed. Each fragment is alone in its cell on a clean face, where a film that grows is crowded and rough. Energies are electronic, with no zero-point energy unless they say so. The slab is Pt48Si48, with its lowest 48 atoms held, in a cell of 1.58 nm² by 25 Å, with a dipole correction. Its k-mesh is 2×2 shifted for structures and 2×2 shifted for energies, which are extrapolated from a Gaussian smearing of 0.2 eV. Each energy had a search for lower electronic states. rev-vdW-DF2's also tested for a magnet, and the other methods have spin only where it found one. Free molecules and solids were relaxed in rev-vdW-DF2 too, in cells and meshes of their own, and each method has one cutoff for them and the slab. Atoms count as bonded within 1.22 times the sum of their covalent radii plus 0.1 Å, and hollows of different stacking aren't told apart. Wavenumbers are with the slab held still, so by the reduced mass the stretch of a bond to one of its atoms is too low, by up to about half where that atom is much the lighter.", "search": "The learned potential PET-MAD relaxed 112 starts, which were made by docking it at random sites. It then tried 64 changes to the lowest. Another learned potential relaxed 144 more starts. DFT relaxed 5 of the proposed structures.", "known_errors": ["Against 9 binding energies of H, O and small molecules on Ru, Rh and Ir, derived from measurements, the mean absolute error was 0.33 eV (29% of the mean size) in rev-vdW-DF2, 0.49 (43%) in r²SCAN+rVV10, 0.33 (29%) in optB88-vdW and 0.29 (25%) in RPBE. In rev-vdW-DF2, all of them were too strong. RPBE's error is mostly that of NH₃ and two alkanes, which it binds too weakly or not at all. In rev-vdW-DF2, 7 differences between them of over 0.2 eV (0.61 on average) were 25% off, and 100% had the right sign. So rev-vdW-DF2 missed our pass mark (0.2 eV and 25%, with differences under 50% off and 85% right in sign). Trends between faces are barely tested. No measured case had a halogen, a precursor or a large ligand, or was on Mo or a compound.", "A random 75 early fragments were searched again, about three times as hard and from another seed. In rev-vdW-DF2 that found a state over 0.1 eV lower (3% of a mean formation energy) in 6 of them, by at most 0.8 eV. The larger ones among them had had about 50 to 65 starts on PET-MAD, where later ones have 112."], "formation_energy_eV": {"reaction": "3 CH4(g) → CH3CHCH* + 3.5 H2(g)", "rev-vdW-DF2": 2.0, "r²SCAN+rVV10": 2.15, "optB88-vdW": 1.93, "RPBE": 2.65, "range": "0.72 eV, 33% of their mean size (0.22 eV without RPBE)", "signs": "agree"}, "in_rev-vdW-DF2": {"bonded": "C to 1 Si", "bonds_to_the_slab_Å": {"C1–Si(s)": [1.85]}, "own_bonds_Å": {"C1–H2": 1.1, "C1–C3": 1.34, "C3–H4": 1.1, "C3–C5": 1.49, "C5–H6": 1.1, "C5–H7": 1.1, "C5–H8": 1.1}, "bader_charge_e": -0.64, "bader_charges_e": {"C1": -0.76, "H2": 0.03, "C3": -0.01, "H4": 0.03, "C5": 0.03, "H6": 0.02, "H7": 0.02, "H8": 0.01}, "work_function_eV": {"clean": 5.07, "with_it": 4.71}, "largest_move_of_a_slab_atom_Å": 0.07, "poses_and_their_eV_above_it_on_the_structures_mesh": [["C to 1 Si", 0.0], ["C to 1 Si", 0.02]], "structure_Å": "C1 0.00 0.00 1.76; H2 -0.85 -0.40 2.33; C3 1.18 0.18 2.37; H4 2.03 0.56 1.78; C5 1.47 -0.11 3.81; H6 1.83 0.79 4.32; H7 2.28 -0.86 3.89; H8 0.58 -0.49 4.33; Si(s) -0.31 0.34 -0.03"}, "run_times": ["a search for a fragment's poses with the learned potential PET-MAD (104 atoms): 661 s on 16 vCPUs (AMD EPYC).", "relaxations with a learned potential, and not DFT (104 atoms): 20 s on one shared H100.", "rev-vdW-DF2 relaxation of a slab, 6 runs (96 to 104 atoms): 43 to 1,262 s each on 16 vCPUs (AMD EPYC, Intel Xeon).", "rev-vdW-DF2 single point on a slab, with a search for lower electronic states, 3 runs (96 to 104 atoms): 25 to 336 s each on 16 vCPUs (AMD EPYC).", "r²SCAN+rVV10 single point on a slab, with a search for lower electronic states, 2 runs (96 to 104 atoms): 137 to 259 s each on 16 vCPUs (AMD EPYC, Intel Xeon).", "optB88-vdW single point on a slab, with a search for lower electronic states, 2 runs (96 to 104 atoms): 42 to 71 s each on 16 vCPUs (AMD EPYC, Intel Xeon).", "RPBE single point on a slab, with a search for lower electronic states, 2 runs (96 to 104 atoms): 25 to 134 s each on 16 vCPUs (AMD EPYC, Intel Xeon).", "rev-vdW-DF2 force constants of an adsorbate by finite differences in the DFT code, 2 runs (104 atoms): 545 to 556 s each on 16 vCPUs (AMD EPYC)."]}